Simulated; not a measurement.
{"formula": "V9O22", "space_group": "P1", "property": "electric field gradients and quadrupole couplings", "method": {"name": "r²SCAN+U (U = 1 eV on V)", "program": "dft", "known_error": "In our tests on 74 crystals, none a known magnet or with a U, 83 quadrupole couplings lay typically 10% from the measured ones, but small ones can be far off, and in four salts with nearly degenerate d orbitals Fe's Mössbauer splittings were mostly 1.6 to 3 times too large."}, "notes": ["The gradients are for atoms at rest. Vzz is the tensor's principal value of largest size. A coupling is the size of eQVzz/h, for the isotope's tabulated quadrupole moment Q (Stone, IAEA, INDC(NDS)-0833, 2021). A site's number counts its element's sites in the structure's order.", "The gradients are those of the magnetic state, whose order, uneven filling of the orbitals or slight distortion can give a site a gradient or an asymmetry that the structure's symmetry forbids. Where it makes a site's atoms differ, the largest is given. An NQR line leaves out the hyperfine field of that order, which would split it.", "The remaining notes are on the crystal's structure and ground state.", "r²SCAN+U can choose the wrong magnetic order, or give one to a crystal that really has none.", "A U can give moments to a compound with one d electron that really has none, as it does the metal SrVO₃, and VO₂, whose ions really pair."], "caution": "Some of these results are doubtful; see the notes after them.", "structure": {"cell": {"a": 5.522, "b": 9.531, "c": 13.85, "alpha": 90.02, "beta": 90.3, "gamma": 90.37}, "sites": [["V", "1a", 0, 0, 0], ["V", "1a", 0.0123, 0.316, 0.8508], ["V", "1a", 0.0066, 0.327, 0.3467], ["V", "1a", 0.0239, 0.6643, 0.5022], ["V", "1a", 0.0553, 0.8525, 0.7197], ["V", "1a", 0.2575, 0.543, 0.7116], ["V", "1a", 0.4554, 0.3367, 0.1927], ["V", "1a", 0.4698, 0.8387, 0.3586], ["V", "1a", 0.4777, 0.4964, 0.9323], ["V", "1a", 0.4767, 0.8015, 0.0734], ["V", "1a", 0.5288, 0.8173, 0.5783], ["V", "1a", 0.5015, 0.1669, 0.4222], ["V", "1a", 0.5528, 0.8346, 0.8555], ["V", "1a", 0.7095, 0.1058, 0.7029], ["V", "1a", 0.7329, 0.0529, 0.2027], ["V", "1a", 0.7746, 0.6036, 0.2364], ["V", "1a", 0.9628, 0.3276, 0.5674], ["V", "1a", 0.9692, 0.3531, 0.0677], ["O", "1a", 0.0324, 0.9924, 0.7822], ["O", "1a", 0.0156, 0.4949, 0.4654], ["O", "1a", 0.0179, 0.481, 0.7925], ["O", "1a", 0.036, 0.6626, 0.6263], ["O", "1a", 0.2047, 0.4125, 0.9632], ["O", "1a", 0.2355, 0.2403, 0.8059], ["O", "1a", 0.2409, 0.4151, 0.6286], ["O", "1a", 0.2316, 0.2579, 0.1293], ["O", "1a", 0.2392, 0.2473, 0.4544], ["O", "1a", 0.2643, 0.7482, 0.7869], ["O", "1a", 0.2501, 0.9027, 0.3034], ["O", "1a", 0.2534, 0.4003, 0.2954], ["O", "1a", 0.2487, 0.7451, 0.1275], ["O", "1a", 0.2764, 0.9004, 0.6281], ["O", "1a", 0.2606, 0.9199, 0.9689], ["O", "1a", 0.2998, 0.7522, 0.469], ["O", "1a", 0.4846, 0.4994, 0.8117], ["O", "1a", 0.4845, 0.6792, 0.9602], ["O", "1a", 0.4884, 0.4863, 0.1388], ["O", "1a", 0.5155, 0.6701, 0.6364], ["O", "1a", 0.4904, 0.1546, 0.6388], ["O", "1a", 0.5154, 0.9938, 0.4584], ["O", "1a", 0.5371, 0.986, 0.7977], ["O", "1a", 0.5111, 0.1679, 0.2989], ["O", "1a", 0.5148, 0.9865, 0.1319], ["O", "1a", 0.5261, 0.6771, 0.3008], ["O", "1a", 0.7222, 0.2418, 0.1429], ["O", "1a", 0.7191, 0.7309, 0.1325], ["O", "1a", 0.7277, 0.9313, 0.294], ["O", "1a", 0.7436, 0.9044, 0.9619], ["O", "1a", 0.7282, 0.4048, 0.9648], ["O", "1a", 0.7555, 0.2349, 0.7917], ["O", "1a", 0.7741, 0.7594, 0.7971], ["O", "1a", 0.7665, 0.9125, 0.6418], ["O", "1a", 0.7665, 0.757, 0.477], ["O", "1a", 0.7585, 0.4242, 0.2912], ["O", "1a", 0.759, 0.4101, 0.6206], ["O", "1a", 0.767, 0.2615, 0.4569], ["O", "1a", 0.9592, 0.4963, 0.1311], ["O", "1a", 0.9629, 0.1676, 0.6246], ["O", "1a", 0.9805, 0.1779, 0.2916], ["O", "1a", 0.9798, 0.0035, 0.1252], ["O", "1a", 0.9799, 0.1721, 0.9658], ["O", "1a", 0.9955, 0.6653, 0.295]], "relaxed_in": "r²SCAN+U (U = 1 eV on V)", "starting_structure": "a calculated one from the Materials Project"}, "values": {"sites": {"V1": {"Vzz_1e21_V_per_m2": 4.88, "asymmetry": 0.77, "Vzz_axis": "at 83° to its shortest bond (to O)", "isotope": "51V", "quadrupole_coupling_size_MHz": 6.13, "highest_NQR_line_MHz": 1.23}, "V2": {"Vzz_1e21_V_per_m2": 4.6, "asymmetry": 0.41, "Vzz_axis": "along c", "isotope": "51V", "quadrupole_coupling_size_MHz": 5.79, "highest_NQR_line_MHz": 1.22}, "V3": {"Vzz_1e21_V_per_m2": 4.46, "asymmetry": 0.87, "Vzz_axis": "at 69° to its shortest bond (to O)", "isotope": "51V", "quadrupole_coupling_size_MHz": 5.61, "highest_NQR_line_MHz": 1.1}, "V4": {"Vzz_1e21_V_per_m2": 5.52, "asymmetry": 0.33, "Vzz_axis": "at 84° to its shortest bond (to O)", "isotope": "51V", "quadrupole_coupling_size_MHz": 6.95, "highest_NQR_line_MHz": 1.47}, "V5": {"Vzz_1e21_V_per_m2": -5.66, "asymmetry": 0.7, "Vzz_axis": "at 31° to its shortest bond (to O)", "isotope": "51V", "quadrupole_coupling_size_MHz": 7.11, "highest_NQR_line_MHz": 1.44}, "V6": {"Vzz_1e21_V_per_m2": 5.48, "asymmetry": 0.56, "Vzz_axis": "at 28° to its shortest bond (to O)", "isotope": "51V", "quadrupole_coupling_size_MHz": 6.89, "highest_NQR_line_MHz": 1.43}, "V7": {"Vzz_1e21_V_per_m2": 3.29, "asymmetry": 0.72, "Vzz_axis": "at 78° to its shortest bond (to O)", "isotope": "51V", "quadrupole_coupling_size_MHz": 4.14, "highest_NQR_line_MHz": 0.837}, "V8": {"Vzz_1e21_V_per_m2": -4.88, "asymmetry": 0.38, "Vzz_axis": "at 37° to its shortest bond (to O)", "isotope": "51V", "quadrupole_coupling_size_MHz": 6.14, "highest_NQR_line_MHz": 1.3}, "V9": {"Vzz_1e21_V_per_m2": 4.59, "asymmetry": 0.45, "Vzz_axis": "at 19° to its shortest bond (to O)", "isotope": "51V", "quadrupole_coupling_size_MHz": 5.77, "highest_NQR_line_MHz": 1.21}, "V10": {"Vzz_1e21_V_per_m2": -6.03, "asymmetry": 0.31, "Vzz_axis": "at 26° to its shortest bond (to O)", "isotope": "51V", "quadrupole_coupling_size_MHz": 7.58, "highest_NQR_line_MHz": 1.61}, "V11": {"Vzz_1e21_V_per_m2": 3.37, "asymmetry": 0.68, "Vzz_axis": "at 53° to its shortest bond (to O)", "isotope": "51V", "quadrupole_coupling_size_MHz": 4.23, "highest_NQR_line_MHz": 0.863}, "V12": {"Vzz_1e21_V_per_m2": 4.53, "asymmetry": 0.45, "Vzz_axis": "at 13° to its shortest bond (to O)", "isotope": "51V", "quadrupole_coupling_size_MHz": 5.69, "highest_NQR_line_MHz": 1.19}, "V13": {"Vzz_1e21_V_per_m2": -5.11, "asymmetry": 0.52, "Vzz_axis": "towards a neighbouring O", "isotope": "51V", "quadrupole_coupling_size_MHz": 6.43, "highest_NQR_line_MHz": 1.34}, "V14": {"Vzz_1e21_V_per_m2": -5.88, "asymmetry": 0.11, "Vzz_axis": "at 35° to its shortest bond (to O)", "isotope": "51V", "quadrupole_coupling_size_MHz": 7.39, "highest_NQR_line_MHz": 1.58}, "V15": {"Vzz_1e21_V_per_m2": -6.93, "asymmetry": 0.83, "Vzz_axis": "towards a neighbouring O", "isotope": "51V", "quadrupole_coupling_size_MHz": 8.71, "highest_NQR_line_MHz": 1.73}, "V16": {"Vzz_1e21_V_per_m2": -4.15, "asymmetry": 0.56, "Vzz_axis": "at 32° to its shortest bond (to O)", "isotope": "51V", "quadrupole_coupling_size_MHz": 5.21, "highest_NQR_line_MHz": 1.08}, "V17": {"Vzz_1e21_V_per_m2": -4.93, "asymmetry": 0.6, "Vzz_axis": "at 28° to its shortest bond (to O)", "isotope": "51V", "quadrupole_coupling_size_MHz": 6.2, "highest_NQR_line_MHz": 1.28}, "V18": {"Vzz_1e21_V_per_m2": -3.97, "asymmetry": 0.91, "Vzz_axis": "at 87° to its shortest bond (to O)", "isotope": "51V", "quadrupole_coupling_size_MHz": 5.0, "highest_NQR_line_MHz": 0.975}, "O1": {"Vzz_1e21_V_per_m2": -2.29, "asymmetry": 0.23, "isotope": "17O", "quadrupole_coupling_size_MHz": 1.42, "highest_NQR_line_MHz": 0.421}, "O2": {"Vzz_1e21_V_per_m2": 3.78, "asymmetry": 0.94, "isotope": "17O", "quadrupole_coupling_size_MHz": 2.34, "highest_NQR_line_MHz": 0.625}, "O3": {"Vzz_1e21_V_per_m2": 3.55, "asymmetry": 0.62, "isotope": "17O", "quadrupole_coupling_size_MHz": 2.2, "highest_NQR_line_MHz": 0.619}, "O4": {"Vzz_1e21_V_per_m2": 3.94, "asymmetry": 0.69, "isotope": "17O", "quadrupole_coupling_size_MHz": 2.44, "highest_NQR_line_MHz": 0.679}, "O5": {"Vzz_1e21_V_per_m2": -5.04, "asymmetry": 0.71, "isotope": "17O", "quadrupole_coupling_size_MHz": 3.12, "highest_NQR_line_MHz": 0.867}, "O6": {"Vzz_1e21_V_per_m2": -2.3, "asymmetry": 0.8, "isotope": "17O", "quadrupole_coupling_size_MHz": 1.42, "highest_NQR_line_MHz": 0.389}, "O7": {"Vzz_1e21_V_per_m2": 2.52, "asymmetry": 0.83, "isotope": "17O", "quadrupole_coupling_size_MHz": 1.56, "highest_NQR_line_MHz": 0.423}, "O8": {"Vzz_1e21_V_per_m2": 2.74, "asymmetry": 0.85, "isotope": "17O", "quadrupole_coupling_size_MHz": 1.7, "highest_NQR_line_MHz": 0.46}, "O9": {"Vzz_1e21_V_per_m2": 4.08, "asymmetry": 0.89, "isotope": "17O", "quadrupole_coupling_size_MHz": 2.52, "highest_NQR_line_MHz": 0.68}, "O10": {"Vzz_1e21_V_per_m2": 4.2, "asymmetry": 0.74, "isotope": "17O", "quadrupole_coupling_size_MHz": 2.6, "highest_NQR_line_MHz": 0.719}, "O11": {"Vzz_1e21_V_per_m2": 2.7, "asymmetry": 0.57, "isotope": "17O", "quadrupole_coupling_size_MHz": 1.67, "highest_NQR_line_MHz": 0.474}, "O12": {"Vzz_1e21_V_per_m2": -3.25, "asymmetry": 0.96, "isotope": "17O", "quadrupole_coupling_size_MHz": 2.01, "highest_NQR_line_MHz": 0.536}, "O13": {"Vzz_1e21_V_per_m2": 3.26, "asymmetry": 0.66, "isotope": "17O", "quadrupole_coupling_size_MHz": 2.02, "highest_NQR_line_MHz": 0.564}, "O14": {"Vzz_1e21_V_per_m2": 3.98, "asymmetry": 0.71, "isotope": "17O", "quadrupole_coupling_size_MHz": 2.47, "highest_NQR_line_MHz": 0.684}, "O15": {"Vzz_1e21_V_per_m2": 3.5, "asymmetry": 0.92, "isotope": "17O", "quadrupole_coupling_size_MHz": 2.16, "highest_NQR_line_MHz": 0.58}, "O16": {"Vzz_1e21_V_per_m2": -5.94, "asymmetry": 0.59, "isotope": "17O", "quadrupole_coupling_size_MHz": 3.68, "highest_NQR_line_MHz": 1.04}, "O17": {"Vzz_1e21_V_per_m2": 3.62, "asymmetry": 0.3, "isotope": "17O", "quadrupole_coupling_size_MHz": 2.24, "highest_NQR_line_MHz": 0.661}, "O18": {"Vzz_1e21_V_per_m2": -4.88, "asymmetry": 0.89, "isotope": "17O", "quadrupole_coupling_size_MHz": 3.02, "highest_NQR_line_MHz": 0.814}, "O19": {"Vzz_1e21_V_per_m2": 2.01, "asymmetry": 0.27, "isotope": "17O", "quadrupole_coupling_size_MHz": 1.25, "highest_NQR_line_MHz": 0.369}, "O20": {"Vzz_1e21_V_per_m2": -1.31, "asymmetry": 0.79, "isotope": "17O", "quadrupole_coupling_size_MHz": 0.811, "highest_NQR_line_MHz": 0.222}, "O21": {"Vzz_1e21_V_per_m2": 2.28, "asymmetry": 0.6, "isotope": "17O", "quadrupole_coupling_size_MHz": 1.41, "highest_NQR_line_MHz": 0.398}, "O22": {"Vzz_1e21_V_per_m2": -4.53, "asymmetry": 0.81, "isotope": "17O", "quadrupole_coupling_size_MHz": 2.81, "highest_NQR_line_MHz": 0.766}, "O23": {"Vzz_1e21_V_per_m2": -3.87, "asymmetry": 0.18, "isotope": "17O", "quadrupole_coupling_size_MHz": 2.39, "highest_NQR_line_MHz": 0.713}, "O24": {"Vzz_1e21_V_per_m2": 4.35, "asymmetry": 0.43, "isotope": "17O", "quadrupole_coupling_size_MHz": 2.69, "highest_NQR_line_MHz": 0.781}, "O25": {"Vzz_1e21_V_per_m2": 3.45, "asymmetry": 0.99, "isotope": "17O", "quadrupole_coupling_size_MHz": 2.14, "highest_NQR_line_MHz": 0.567}, "O26": {"Vzz_1e21_V_per_m2": -5.63, "asymmetry": 0.32, "isotope": "17O", "quadrupole_coupling_size_MHz": 3.49, "highest_NQR_line_MHz": 1.03}, "O27": {"Vzz_1e21_V_per_m2": -5.29, "asymmetry": 0.43, "isotope": "17O", "quadrupole_coupling_size_MHz": 3.27, "highest_NQR_line_MHz": 0.95}, "O28": {"Vzz_1e21_V_per_m2": -4.55, "asymmetry": 0.44, "isotope": "17O", "quadrupole_coupling_size_MHz": 2.81, "highest_NQR_line_MHz": 0.816}, "O29": {"Vzz_1e21_V_per_m2": -4.22, "asymmetry": 0.65, "isotope": "17O", "quadrupole_coupling_size_MHz": 2.61, "highest_NQR_line_MHz": 0.732}, "O30": {"Vzz_1e21_V_per_m2": -5.52, "asymmetry": 0.98, "isotope": "17O", "quadrupole_coupling_size_MHz": 3.42, "highest_NQR_line_MHz": 0.907}, "O31": {"Vzz_1e21_V_per_m2": 3.97, "asymmetry": 0.21, "isotope": "17O", "quadrupole_coupling_size_MHz": 2.46, "highest_NQR_line_MHz": 0.731}, "O32": {"Vzz_1e21_V_per_m2": -4.09, "asymmetry": 0.7, "isotope": "17O", "quadrupole_coupling_size_MHz": 2.53, "highest_NQR_line_MHz": 0.703}, "O33": {"Vzz_1e21_V_per_m2": -2.6, "asymmetry": 0.44, "isotope": "17O", "quadrupole_coupling_size_MHz": 1.61, "highest_NQR_line_MHz": 0.467}, "O34": {"Vzz_1e21_V_per_m2": -3.97, "asymmetry": 0.62, "isotope": "17O", "quadrupole_coupling_size_MHz": 2.46, "highest_NQR_line_MHz": 0.692}, "O35": {"Vzz_1e21_V_per_m2": 4.19, "asymmetry": 0.79, "isotope": "17O", "quadrupole_coupling_size_MHz": 2.6, "highest_NQR_line_MHz": 0.711}, "O36": {"Vzz_1e21_V_per_m2": 3.82, "asymmetry": 0.53, "isotope": "17O", "quadrupole_coupling_size_MHz": 2.37, "highest_NQR_line_MHz": 0.676}, "O37": {"Vzz_1e21_V_per_m2": 2.98, "asymmetry": 0.62, "isotope": "17O", "quadrupole_coupling_size_MHz": 1.85, "highest_NQR_line_MHz": 0.52}, "O38": {"Vzz_1e21_V_per_m2": -5.58, "asymmetry": 0.86, "isotope": "17O", "quadrupole_coupling_size_MHz": 3.46, "highest_NQR_line_MHz": 0.936}, "O39": {"Vzz_1e21_V_per_m2": 1.63, "asymmetry": 0.67, "isotope": "17O", "quadrupole_coupling_size_MHz": 1.01, "highest_NQR_line_MHz": 0.283}, "O40": {"Vzz_1e21_V_per_m2": -3.5, "asymmetry": 0.65, "isotope": "17O", "quadrupole_coupling_size_MHz": 2.17, "highest_NQR_line_MHz": 0.607}, "O41": {"Vzz_1e21_V_per_m2": 2.28, "asymmetry": 0.96, "isotope": "17O", "quadrupole_coupling_size_MHz": 1.41, "highest_NQR_line_MHz": 0.376}, "O42": {"Vzz_1e21_V_per_m2": 4.17, "asymmetry": 0.18, "isotope": "17O", "quadrupole_coupling_size_MHz": 2.58, "highest_NQR_line_MHz": 0.77}, "O43": {"Vzz_1e21_V_per_m2": 4.02, "asymmetry": 0.96, "isotope": "17O", "quadrupole_coupling_size_MHz": 2.49, "highest_NQR_line_MHz": 0.663}, "O44": {"Vzz_1e21_V_per_m2": -2.0, "asymmetry": 0.56, "isotope": "17O", "quadrupole_coupling_size_MHz": 1.24, "highest_NQR_line_MHz": 0.352}}}, "ground_state": {"method": "r²SCAN+U", "program": "dft", "energy_above_hull_meV_per_atom": 87, "magnetic_order": "ferromagnetic", "kind_of_order_is_decided_in_this_method": false}, "notes_on_the_results": {"notes": ["By Löwdin's projections, V10's d orbitals hold 3.22 electrons, and dxy + dx²−y² − (dxz + dyz)/2 − dz² is −0.32, with z along the axis of Vzz; V14's d orbitals hold 3.19 electrons, and dxy + dx²−y² − (dxz + dyz)/2 − dz² is −0.27, with z along the axis of Vzz; V15's d orbitals hold 3.14 electrons, and dxy + dx²−y² − (dxz + dyz)/2 − dz² is −0.12, with z along the axis of Vzz. These counts move charge from anions to cations, so they compare only between sites with like neighbours, and to about 0.03 electron. A positive imbalance makes Vzz more positive, but uneven p orbitals, which aren't counted, often outweigh it.", "Where the asymmetry is near 1, Vzz's sign and axis say little.", "The remaining notes are on the crystal's structure and ground state.", "The magnetic order is undecided, since the lowest states are too close to rank with confidence.", "The electrons with a U may settle in several states, and this is the lowest that a search found in this cell."]}, "run_times": {"this_property": ["r²SCAN+U single point with electric field gradients (62 atoms, 60 k-points, spin-polarised): 5.8 min on 16 vCPUs (AMD EPYC).", "r²SCAN+U single point (62 atoms, 60 k-points, spin-polarised): 14 min on 16 vCPUs (Intel Xeon).", "Together these used 5.2 vCPU-hours."]}}